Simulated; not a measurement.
{"formula": "K7SrLu2B15O30", "space_group": "R32", "property": "effective masses", "method": {"name": "r²SCAN without spin–orbit coupling or phonons, as the bare bands' conductivity masses, averaged over each edge's carriers at 300 K", "program": "The DFT code and BoltzTraP2 26.3.1", "known_error": "We have no test on bands as narrow as its holes', whose masses depend strongly on the functional, and whose real carriers often hop as small polarons, while in our tests the electrons' masses of 12 semiconductors were 8% off HSE06's."}, "notes": ["A carrier's mass is the harmonic mean over directions.", "The distance to the next band is the least at one k-point, among the states within 0.1 eV of the edge.", "r²SCAN puts lutetium's filled 4f level too high, so it may form the valence top here or mix into it, where a real crystal's doesn't.", "The remaining notes are on the crystal's structure and ground state.", "The gap in r²SCAN is typically 20 to 30% too narrow, by our tests."], "values": {"electron_mass_mₑ": 0.63, "electron_masses_by_direction_mₑ": {"in the ab plane": 0.64, "along c": 0.62}, "electron_density_of_states_mass_mₑ": 0.62, "effective_density_of_conduction_states_at_300_K_per_cm3": 1.2e+19, "conduction_bottom_at": "Γ", "distance_to_the_next_conduction_band_eV": 0.97, "hole_mass_mₑ": 4.4, "hole_masses_by_direction_mₑ": {"in the ab plane": 4.5, "along c": 4.2}, "hole_density_of_states_mass_mₑ": 9.7, "effective_density_of_valence_states_at_300_K_per_cm3": 7.6e+20, "valence_top_at": "Γ", "distance_to_the_next_valence_band_eV": 0.0}, "structure": {"cell": {"a": 13.036, "c": 15.299}, "sites": [["K", "3a", 0, 0, 0], ["K", "9d", 0.5119, 0, 0], ["K", "9e", 0.537, 0, 0.5], ["Sr", "3b", 0, 0, 0.5], ["Lu", "6c", 0, 0, 0.2747], ["B", "9d", 0.2516, 0, 0], ["B", "18f", 0.0799, 0.5324, 0.2816], ["B", "18f", 0.0978, 0.2266, 0.1343], ["O", "18f", 0.0031, 0.1871, 0.0781], ["O", "18f", 0.0064, 0.5298, 0.2134], ["O", "18f", 0.0361, 0.4388, 0.3392], ["O", "18f", 0.042, 0.8983, 0.6229], ["O", "18f", 0.0608, 0.8987, 0.2007]], "relaxed_in": "r²SCAN", "starting_structure": "a measured one from the Crystallography Open Database"}, "ground_state": {"method": "r²SCAN", "program": "dft", "energy_above_hull_meV_per_atom": 0, "magnetic_order": "none"}, "run_times": {"this_property": ["r²SCAN single point with band energies, 6 runs (55 atoms, 3×3×3 k-mesh): from 14 s (bands at 1 k-point) to 4.7 min (bands at 320 k-points) on 16 vCPUs (AMD EPYC), summing to 14 min.", "BoltzTraP2, band interpolation and Boltzmann transport (55 atoms, 10 bands, 351 irreducible k-points): 4 s on 4 vCPUs (AMD EPYC).", "Together these used 3.7 vCPU-hours."]}}